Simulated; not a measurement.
{"formula": "HfNAt", "space_group": "Pmmn", "property": "spin–orbit splittings at the band edges", "method": {"name": "r²SCAN with spin–orbit coupling", "program": "dft", "known_error": "In our tests on 11 semiconductors with no atom heavier than tellurium, r²SCAN's split-off energies were typically 5% under the measured ones (in Carrier and Wei, arXiv:cond-mat/0403409), while its gaps are usually too narrow, and its spin splittings have had only one test against measurement (Sakano et al., arXiv:1205.3005)."}, "notes": ["The bands, and so the gap, were made self-consistent with spin–orbit coupling, with no atom moved.", "The crystal has an inversion, which with time reversal keeps every level twofold, so no band's spins are split.", "The remaining notes are on the crystal's structure and ground state.", "Rough estimates, from structures that learned potentials relaxed, put some other structures of this formula higher, and DFT didn't calculate them.", "Nearly all the compounds of At from which the hull is built are copies of like elements' compounds, so a missing competing phase is likelier than usual.", "Spin–orbit coupling, left out unless a result names it, is strong in At. In our r²SCAN tests it raised four astatides' formation energies by 0.2 eV per At atom, lowered KAtF₄'s by as much, and narrowed the astatides' gaps by up to 0.9 eV.", "The gap in r²SCAN+rVV10 is typically 20 to 30% too narrow, by our tests.", "With spin–orbit coupling a gap in r²SCAN+rVV10 is usually too narrow, so it needn't be nearer the real one than the gap without."], "structure": {"origin_choice": 2, "cell": {"a": 3.754, "b": 4.099, "c": 9.649}, "sites": [["Hf", "2a", 0.25, 0.25, 0.0847], ["N", "2b", 0.25, 0.75, 0.0249], ["At", "2b", 0.25, 0.75, 0.6689]], "relaxed_in": "r²SCAN+rVV10", "starting_structure": "a guess, made by putting other elements into another crystal's structure, with its cell estimated from like compounds, by learned potentials and a fit to DFT's volumes"}, "values": {"r²SCAN_gap_without_the_coupling_eV": 1.47, "r²SCAN_gap_with_the_coupling_eV": 0.99, "valence_top_at": "Γ", "conduction_bottom_at": "Γ", "valence_spin_splitting_meV": 0, "valence_spin_splitting_coefficient_α_eV_Å": 0, "conduction_spin_splitting_meV": 0, "conduction_spin_splitting_coefficient_α_eV_Å": 0}, "ground_state": {"method": "r²SCAN+rVV10", "program": "dft", "energy_above_hull_meV_per_atom": 0, "magnetic_order": "none"}, "notes_on_the_results": {"notes": ["Without the coupling, neither edge is a threefold level that lies clear of the other bands, so no split-off energy is given."]}, "run_times": {"this_property": ["r²SCAN single point, 2 runs (6 atoms): 5 s (60 k-points) and 15 s (252 k-points) on 4 vCPUs (AMD EPYC).", "r²SCAN single point with band energies, 2 runs (6 atoms, 60 k-points): 11 s (bands at 8 k-points) and 15 s (bands at 102 k-points) on 4 vCPUs.", "r²SCAN+SOC single point with band energies (6 atoms, 60 k-points, with a search for the band edges over many further k-points): 40 s on 16 vCPUs (AMD EPYC).", "Together these used 14 vCPU-minutes."]}}